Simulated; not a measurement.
{"formula": "TiSb", "space_group": "Cmcm", "property": "Bader charges", "method": {"name": "r²SCAN, with Bader's analysis of the density", "program": "our DFT code", "known_error": "In our tests on over 100 crystals, our DFT code's and VASP's mean charges of an element differed by 0.01 e in the median, and by about 0.3 e at most, in perchlorates, where our DFT code's match a calculation with all the electrons."}, "notes": ["Sites are numbered by element in the order of the structure's list, and are given only where an element's atoms differ by 0.05 e or more.", "A Bader charge is not an oxidation state: in a salt it's usually smaller, and in an alloy it also counts how the atoms share the space.", "Our own script averages the atoms' charges, and gives any maximum of the density on a bond between two like atoms of a non-metal or metalloid to those atoms.", "Electrons between the atoms, as in an electride, count as an atom's unless the density has a maximum there.", "The values leave out spin–orbit coupling."], "caution": "The crystal's structure or ground state is in some doubt; see the notes after the results.", "structure": {"cell": {"a": 3.683, "b": 9.995, "c": 13.289}, "sites": [["Ti", "4c", 0, 0.1177, 0.25], ["Ti", "8f", 0, 0.431, 0.1091], ["Sb", "4c", 0, 0.8297, 0.25], ["Sb", "8f", 0, 0.1411, 0.0484]], "relaxed_in": "r²SCAN", "starting_structure": "a calculated one from the Alexandria database"}, "values": {"mean_charges_e": {"Ti": 1.13, "Sb": -1.13}, "charges_of_unlike_sites_e": {"Ti1": 1.06, "Ti2": 1.16, "Sb1": -1.4, "Sb2": -0.99}, "mean_basin_volumes_Å3": {"Ti": 12.7, "Sb": 28.0}}, "ground_state": {"method": "r²SCAN", "program": "our DFT code", "energy_above_hull_meV_per_atom": 32, "magnetic_order": "antiferromagnetic"}, "notes_on_the_results": {"notes": ["The remaining notes are on the crystal's structure and ground state.", "The crystal lies 32 meV per atom above another structure of this formula, a measured one (COD 1531830) in space group P6_3/mmc.", "DFT often gives a metal weak moments that the real one lacks, so this one's may not be real."]}, "run_times": {"this_property": ["Our DFT code, r²SCAN single point with Bader charges (12 atoms, 384 k-points, spin-polarised): 3.1 min on 16 vCPUs (Intel Xeon)."]}}